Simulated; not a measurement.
{"formula": "CaRuGa4", "space_group": "Pmma", "property": "orbital make-up of the electronic states", "method": {"name": "r²SCAN, with Löwdin's projections of the states", "program": "our DFT code", "known_error": "In our tests on 61 crystals, our DFT code and VASP agreed within 0.05 eV on a centre and 1 point on a share nine times in ten, but another choice of orbitals often changes a share by 10 to 60% of itself, and typically moves a centre by 0.1 eV, or by 0.3 for an early metal's d and 0.7 for a metal's p."}, "notes": ["Our DFT code projects the states on free atoms' orbitals, made orthogonal by Löwdin's method, and our own script averages over energy, so counts and shares are approximate.", "A shell's centre is the mean energy of the middle 80% of its filled states, over all its element's atoms, and its marks are the means around their 10% and 90% points. Its count includes its share of the bonds, so a formally empty shell has one too.", "Energies are from the Fermi level, and states are counted down to −12 eV, or −17 for Ga 4s and Ga 4p. A shell may have gaps between its marks, so its centre is a mean and needn't be a level. Weight in a distant band can pull a mark far out, and the centre too.", "Densities of states are of both spins, and are converged to about 5%, except beside narrow peaks and in dips. Those at the Fermi level are averaged over about 0.1 eV, so beside a steep edge they take in its tail.", "The rest of the states lies in shells that aren't named, such as most elements' outer s, or in no orbital, as between the atoms. Most metals' empty p shells aren't projected on, so their neighbours' counts and shares take in part of that weight.", "The empty d shell of Ca is projected on for the shares, and not for the counts.", "The d shell of Ca is wide enough to take in part of the neighbours' states, so its weight at the Fermi level can be too high."], "values": {"filled_shells": {"Ru 4d": {"electrons_per_atom": 7.6, "centre_eV": -2.33, "lower_mark_eV": -4.8, "upper_mark_eV": -0.7}, "Ga 4s": {"electrons_per_atom": 1.1, "centre_eV": -6.22, "lower_mark_eV": -9.4, "upper_mark_eV": -2.4}, "Ga 4p": {"electrons_per_atom": 2.1, "centre_eV": -3.17, "lower_mark_eV": -7.8, "upper_mark_eV": -0.5}}, "states_at_the_fermi_level_per_eV_per_atom": 0.47, "mean_states_per_eV_per_atom_in_ranges_from_the_fermi_level": {"−1.5 to 0 eV": 0.54, "−0.3 to 0 eV": 0.46, "0 to 0.3 eV": 0.42, "0 to 1.5 eV": 0.25}, "shares_at_the_fermi_level_percent": {"Ga 4p": 52, "Ru 4d": 29, "Ca 3d": 10, "Ga 4s": 5, "the rest": 3}, "states_at_the_fermi_level_per_eV_per_atom_of_its_element": {"Ca 3d": 0.29, "Ru 4d": 0.82, "Ga 4s": 0.036, "Ga 4p": 0.37}}, "structure": {"cell": {"a": 7.74, "b": 4.051, "c": 7.002}, "sites": [["Ca", "2e", 0.25, 0, 0.3747], ["Ru", "2e", 0.25, 0, 0.805], ["Ga", "2a", 0, 0, 0], ["Ga", "2f", 0.25, 0.5, 0.0509], ["Ga", "4j", 0.0685, 0.5, 0.6849]], "relaxed_in": "r²SCAN", "starting_structure": "a calculated one from the Alexandria database"}, "ground_state": {"method": "r²SCAN", "program": "our DFT code", "energy_above_hull_meV_per_atom": 82, "magnetic_order": "none"}, "notes_on_the_results": {"notes": ["Within 1.5 eV of the Fermi level the density of states, per eV and atom and averaged over about 0.1 eV, is highest (0.77) at −0.55 eV. Within 1.5 eV of the Fermi level it is lowest (0.15) at +1.00 eV."]}, "run_times": {"this_property": ["Our DFT code, r²SCAN single point with density of states, 2 runs (12 atoms, 225 k-points, 1,440-point k-mesh for the density of states): 25 to 30 s each on 16 vCPUs (AMD EPYC).", "Of these, the runs added for the analysis of the shells (methods run: r²SCAN) used 8.0 vCPU-minutes.", "Of these, the runs added for the analysis of the Fermi level (methods run: r²SCAN) used 6.7 vCPU-minutes.", "A calculation may also rest on runs that weren't added for it."]}}